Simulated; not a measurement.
{"formula": "CaAg4Zn2Al", "space_group": "R-3m", "property": "Bader charges", "method": {"name": "r²SCAN, with Bader's analysis of the density", "program": "our DFT code", "known_error": "In our tests on over 100 crystals, our DFT code's and VASP's mean charges of an element differed by 0.01 e in the median, and by about 0.3 e at most, in perchlorates, where our DFT code's match a calculation with all the electrons."}, "notes": ["Sites are numbered by element in the order of the structure's list, and are given only where an element's atoms differ by 0.05 e or more.", "A Bader charge is not an oxidation state: in a salt it's usually smaller, and in an alloy it also counts how the atoms share the space.", "Our own script averages the atoms' charges, and gives any maximum of the density on a bond between two like atoms of a non-metal or metalloid to those atoms.", "Electrons between the atoms, as in an electride, count as an atom's unless the density has a maximum there."], "values": {"mean_charges_e": {"Ca": 1.41, "Ag": -0.72, "Zn": 0.09, "Al": 1.28}, "charges_of_unlike_sites_e": {"Ag1": -0.58, "Ag2": -0.86}, "mean_basin_volumes_Å3": {"Ca": 14.3, "Ag": 22.7, "Zn": 16.8, "Al": 10.0}}, "structure": {"cell": {"a": 4.477, "c": 25.693}, "sites": [["Ca", "3a", 0, 0, 0], ["Ag", "6c", 0, 0, 0.1319], ["Ag", "6c", 0, 0, 0.4003], ["Zn", "6c", 0, 0, 0.2459], ["Al", "3b", 0, 0, 0.5]], "relaxed_in": "r²SCAN", "starting_structure": "a calculated one from the Alexandria database"}, "ground_state": {"method": "r²SCAN", "program": "our DFT code", "energy_above_hull_meV_per_atom": 115, "magnetic_order": "none"}, "run_times": {"this_property": ["Our DFT code, r²SCAN single point with Bader charges (8 atoms, 722 k-points): 42 s on 4 vCPUs (Intel Xeon)."]}}